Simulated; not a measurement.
{"formula": "PbAl2O5", "space_group": "Cmcm", "property": "refractive index and optical absorption", "method": {"name": "r²SCAN by independent particles, moved to HSE06's gap, without excitons, local fields, phonons or spin–orbit coupling", "program": "dft", "known_error": "In our tests on 54 crystals with direct gaps over 1.2 eV, it missed the refractive index measured below the gap by 3% on average, while Abbe numbers were about a quarter too high, and absorption near the edge was often only half the measured."}, "notes": ["If p, d or f levels of Pb form a band edge, spin–orbit coupling mixes them, which can brighten a weak or forbidden transition, though not one that parity forbids, and can shrink the spread between polarisations.", "The onsets share the error of HSE06's gap. In our tests on 150 semiconductors to which it gave 1 to 4 eV, HSE06 missed the measured gap by 0.3 eV on average, and was up to about 1 eV too narrow in ionic ones.", "The remaining notes are on the crystal's structure and ground state.", "The gap in r²SCAN is typically 20 to 30% too narrow, by our tests."], "structure": {"cell": {"a": 3.616, "b": 9.73, "c": 10.544}, "sites": [["Pb", "4c", 0, 0.1801, 0.25], ["Al", "8f", 0, 0.1381, 0.5481], ["O", "4c", 0, 0.79, 0.25], ["O", "8f", 0, 0.0397, 0.1037], ["O", "8f", 0, 0.309, 0.0601]], "relaxed_in": "r²SCAN", "starting_structure": "a guess, made by putting other elements into a known structure and scaling its cell"}, "values": {"refractive_index_at_long_wavelengths": 1.96, "electronic_permittivity": 3.82, "refractive_index_at_589_nm": 2.03, "refractive_index_at_589_nm_by_polarisation": {"along a": 1.92, "along b": 1.97, "along c": 2.18}, "birefringence_at_long_wavelengths": 0.212, "birefringence_at_589_nm": 0.261, "abbe_number": 17, "onset_of_direct_absorption_at_1_per_μm_eV": 3.44, "onset_above_band_gap_eV": 0.51, "onset_of_direct_absorption_at_10_per_μm_eV": 3.74, "direct_absorption_at_589_nm_per_μm": 0, "efficiency_of_an_ideal_solar_cell_0.5_μm_thick_by_direct_absorption_percent": 1.4}, "ground_state": {"method": "r²SCAN", "program": "dft", "energy_above_hull_meV_per_atom": 121, "magnetic_order": "none"}, "notes_on_the_results": {"notes": ["Every transition is moved up by 0.98 eV, which makes the least direct gap 3.28 eV, as in HSE06. The band gap in HSE06 is 2.93 eV, and without phonons nothing is absorbed between the two.", "The transition across r²SCAN's least direct gap, at Γ, is weak: its Kane energy 2|p|²/m is 0.06 eV, as a mean over polarisations (0.00 along a, 0.00 along b and 0.19 along c). The first transition at that point whose mean Kane energy is 1 eV or more lies 0.19 eV higher.", "Some polarisation reaches 1 per μm at 3.41 eV, and at 3.65 eV all of them do, a spread of 0.24 eV. By axis, it is first reached at 3.65 eV along a, 3.45 eV along b and 3.41 eV along c.", "Up to 10 eV, the mean ε₂, smoothed by 0.1 eV, has peaks of 3.8 at 4.8 eV and 2.7 at 9.7 eV.", "Sunlight (AM1.5G) offers 2.3 mA/cm² above the band gap of 2.93 eV, of which a film 500 nm thick on a mirror, with no reflection at its front, absorbs 0.6 by direct transitions. With only the radiative loss of a perfect absorber with that gap, a film's efficiency would be 1.4%. With so indirect a gap a real film also absorbs with a phonon's help, as silicon does, and could be far more efficient."]}, "run_times": {"this_property": ["HSE06 single point with band energies (16 atoms, 96 k-points, bands at 3 k-points): 31 s on 16 vCPUs (Intel Xeon).", "r²SCAN single point with independent-particle optics (16 atoms, 96 k-points, 93 bands, k·p interpolation between the k-points): 64 s on 4 vCPUs (Intel Xeon).", "r²SCAN single point with independent-particle optics (16 atoms, 96 k-points, 1 k-point for the optics, 23 empty bands): 16 s on 4 vCPUs (Intel Xeon).", "Together these used 14 vCPU-minutes."]}}